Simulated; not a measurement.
{"formula": "YRuIn", "space_group": "P2_1/m", "property": "relaxed structure and formation energy", "method": {"name": "r²SCAN", "program": "dft", "known_error": "On alloys and other crystals with few anions or none in our tests, it missed measured formation enthalpies by 0.05 eV per atom and volumes by 1.5% on average. Its competing phases and elements may have used any of our builds. Put on one zero, their energies agreed within 0.13 meV per atom in nine of ten, but about one magnetic run in fifty ended in another state."}, "notes": ["A learned potential took the relaxation's first steps, and DFT finished it. No distortion of lower symmetry was looked for, except any that an order of spins or orbitals brings, so the crystal may be unstable against one.", "The hull is built from a list of measured and predicted phases of these elements, in the same method. Most of those were relaxed by a learned potential and then loosely by DFT, which in a few left the potential's cell as it was.", "In our tests the cohesive energies of 22 transition metals missed by 0.4 eV per atom on average, and a compound carries its elements' errors in proportion.", "The states at the Fermi level are averaged over about 0.1 eV.", "A label such as Y1 counts that element's sites, in the structure's order.", "The formation energy is relative to hcp Y (ferromagnetic in r²SCAN, unlike the real metal; the moments lower that metal by about 40 meV per Y atom), hcp Ru and tetragonal In.", "Our list of phases has no other structure of this formula, so none was compared."], "structure": {"cell": {"a": 7.27, "b": 4.109, "c": 12.714, "beta": 92.06}, "sites": [["Y", "2e", 0.0386, 0.25, 0.1189], ["Y", "2e", 0.1559, 0.25, 0.4157], ["Y", "2e", 0.5428, 0.25, 0.2139], ["Ru", "2e", 0.2499, 0.25, 0.9083], ["Ru", "2e", 0.7461, 0.25, 0.422], ["Ru", "2e", 0.7595, 0.25, 0.7545], ["In", "2e", 0.1235, 0.25, 0.7007], ["In", "2e", 0.5053, 0.25, 0.5907], ["In", "2e", 0.643, 0.25, 0.9594]], "relaxed_in": "r²SCAN", "before_relaxation": {"source": "a calculated one from the Alexandria database", "space_group": "P2_1/m", "cell": {"a": 7.309, "b": 4.125, "c": 12.821, "beta": 91.66}, "sites": [["Y", "2e", 0.0382, 0.25, 0.119], ["Y", "2e", 0.154, 0.25, 0.4158], ["Y", "2e", 0.5425, 0.25, 0.2136], ["Ru", "2e", 0.2507, 0.25, 0.9084], ["Ru", "2e", 0.7472, 0.25, 0.4222], ["Ru", "2e", 0.7583, 0.25, 0.7539], ["In", "2e", 0.1238, 0.25, 0.7018], ["In", "2e", 0.5057, 0.25, 0.591], ["In", "2e", 0.6441, 0.25, 0.959]]}}, "values": {"formation_energy_eV_per_atom": -0.409, "energy_above_hull_meV_per_atom": 61, "cohesive_energy_eV_per_atom": 4.68, "band_gap_eV": 0.0, "states_at_fermi_level_per_eV_per_atom": 0.61, "unenhanced_sommerfeld_coefficient_mJ_per_K2_per_mol_of_atoms": 1.44, "density_g_per_cm3": 8.0, "volume_Å3_per_atom": 21.08, "magnetic_order": "none", "dimensions_of_bonding": 3, "is_polar": false, "nearest_neighbours_Å": {"Ru–In": 2.73, "Y–Ru": 2.95}, "neighbours": {"Y1": "5 Ru (2 at 2.95, 2 at 2.97 and 1 at 3.13 Å), 5 In (2 at 3.28, 2 at 3.33 and 1 at 3.46 Å) and 2 Y at 3.68 Å", "Y2": "5 Ru (3 at 2.98 and 2 at 3.06 Å) and 5 In (4 at 3.21 and 1 at 3.32 Å)", "Y3": "5 Ru (1 at 2.98, 2 at 3.01 and 2 at 3.05 Å) and 7 In at 3.25 to 3.34 Å", "Ru1": "4 In (2 at 2.75, 1 at 2.76 and 1 at 2.91 Å) and 5 Y (2 at 2.95, 2 at 3.01 and 1 at 3.13 Å)", "Ru2": "5 In (2 at 2.75, 2 at 2.77 and 1 at 2.82 Å) and 4 Y at 2.98 Å", "Ru3": "3 In (1 at 2.73, 1 at 2.76 and 1 at 2.77 Å) and 6 Y (2 at 2.97, 2 at 3.05 and 2 at 3.06 Å)", "In1": "4 Ru (2 at 2.76 and 2 at 2.77 Å), 1 In at 3.15 Å and 6 Y (2 at 3.21 and 4 at 3.33 Å)", "In2": "4 Ru (1 at 2.73, 2 at 2.75 and 1 at 2.82 Å), 3 In (2 at 3.09 and 1 at 3.15 Å) and 5 Y (2 at 3.21, 2 at 3.25 and 1 at 3.32 Å) [distorted cuboctahedron]", "In3": "4 Ru (2 at 2.75, 1 at 2.77 and 1 at 2.91 Å), 2 In at 3.12 Å and 6 Y at 3.27 to 3.46 Å [distorted cuboctahedron]"}, "lowest_mixture_of_other_formulas": [{"formula": "Y3RuIn5", "space_group": "P-62m", "share_of_atoms": 0.6, "formation_energy_eV_per_atom": -0.573, "structure_is_by_analogy": true}, {"formula": "YRu2", "space_group": "P6_3/mmc", "share_of_atoms": 0.4, "formation_energy_eV_per_atom": -0.314, "structure_is_from": "the Materials Project"}], "energy_above_that_mixture_meV_per_atom": 61}, "notes_on_the_results": {"notes": ["No lower state came from starting with parallel or opposed spins."]}, "run_times": {"relaxation_and_ground_state": ["The learned potential PET-MAD, first guess at the structure, which DFT may not use (18 atoms): 16 s on 4 vCPUs (Intel Xeon).", "r²SCAN single point (18 atoms, 24 k-points, spin-polarised): 43 s on 4 vCPUs (Intel Xeon).", "r²SCAN single point, 11 runs (18 atoms): from 9 s (100 k-points, light settings) to 45 s (100 k-points, spin-polarised, light settings) on 16 vCPUs (Intel Xeon), summing to 5.0 min.", "r²SCAN relaxation (18 atoms, 100 k-points, 5 steps): 19 s on 16 vCPUs (Intel Xeon).", "r²SCAN single point with band energies (18 atoms, 120 k-points, bands at 182 k-points): 54 s on 16 vCPUs (Intel Xeon).", "Together these used 1.7 vCPU-hours."]}}